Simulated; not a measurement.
{"formula": "Ag5GaAl2", "space_group": "Immm", "property": "orbital make-up of the electronic states", "method": {"name": "r²SCAN, with Löwdin's projections of the states", "program": "our DFT code", "known_error": "In our tests on 61 crystals, our DFT code and VASP agreed within 0.05 eV on a centre and 1 point on a share nine times in ten, but another choice of orbitals often changes a share by 10 to 60% of itself, and typically moves a centre by 0.1 eV, or by 0.3 for an early metal's d and 0.7 for a metal's p."}, "notes": ["Our DFT code projects the states on free atoms' orbitals, made orthogonal by Löwdin's method, and our own script averages over energy, so counts and shares are approximate.", "A shell's centre is the mean energy of the middle 80% of its filled states, over all its element's atoms, and its marks are the means around their 10% and 90% points. Its count includes its share of the bonds, so a formally empty shell has one too.", "Energies are from the Fermi level, and states are counted down to −12 eV, or −17 for Ga 4s, Ga 4p and Al 3p. A shell may have gaps between its marks, so its centre is a mean and needn't be a level. Weight in a distant band can pull a mark far out, and the centre too.", "Densities of states are of both spins, and are converged to about 5%, except beside narrow peaks and in dips. Those at the Fermi level are averaged over about 0.1 eV, so beside a steep edge they take in its tail."], "caution": "Some of these results are doubtful; see the notes after them.", "values": {"filled_shells": {"Ag 4d": {"electrons_per_atom": 9.8, "centre_eV": -5.28, "lower_mark_eV": -6.6, "upper_mark_eV": -3.9}, "Ga 4s": {"electrons_per_atom": 1.3, "centre_eV": -5.62, "lower_mark_eV": -9.5, "upper_mark_eV": -0.9}, "Ga 4p": {"electrons_per_atom": 2.2, "centre_eV": -3.72, "lower_mark_eV": -8.1, "upper_mark_eV": -0.8}, "Al 3p": {"electrons_per_atom": 2.4, "centre_eV": -4.03, "lower_mark_eV": -7.6, "upper_mark_eV": -0.7}}, "states_at_the_fermi_level_per_eV_per_atom": 0.28, "mean_states_per_eV_per_atom_in_ranges_from_the_fermi_level": {"−1.5 to 0 eV": 0.3, "−0.3 to 0 eV": 0.28, "0 to 0.3 eV": 0.27, "0 to 1.5 eV": 0.29}, "shares_at_the_fermi_level_percent": {"Al 3p": 32, "Ag 4d": 11, "Ga 4p": 10, "Ga 4s": 8, "the rest": 40}, "states_at_the_fermi_level_per_eV_per_atom_of_its_element": {"Ag 4d": 0.048, "Ga 4s": 0.17, "Ga 4p": 0.23, "Al 3p": 0.36}}, "structure": {"cell": {"a": 2.906, "b": 9.019, "c": 10.466}, "sites": [["Ag", "2a", 0, 0, 0], ["Ag", "8l", 0, 0.2749, 0.3651], ["Ga", "2d", 0.5, 0, 0.5], ["Al", "4i", 0, 0, 0.2632]], "relaxed_in": "r²SCAN", "starting_structure": "a calculated one from the Alexandria database"}, "ground_state": {"method": "r²SCAN", "program": "our DFT code", "energy_above_hull_meV_per_atom": 94, "magnetic_order": "none"}, "notes_on_the_results": {"notes": ["Within 1.5 eV of the Fermi level the density of states, per eV and atom and averaged over about 0.1 eV, is highest (0.36) at −1.40 eV. Within 1.5 eV of the Fermi level it is lowest (0.25) at +0.60 eV.", "The rest of the states lies in shells that aren't named, such as most elements' outer s, or in no orbital, as between the atoms. At the Fermi level it is so large that the named shells are a poor description. Most metals' empty p shells aren't projected on, so their neighbours' counts and shares take in part of that weight."]}, "run_times": {"this_property": ["Our DFT code, r²SCAN single point with density of states (8 atoms, 13×13×13 k-mesh, 24×24×24 k-mesh for the density of states): 2.0 min on 16 vCPUs (Intel Xeon)."]}}